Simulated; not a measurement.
{"formula": "Li8GeO6", "space_group": "P6_3cm", "property": "lattice thermal conductivity", "of": {"temperature_K": 300}, "method": {"name": "the phonons' Boltzmann equation with three-phonon, four-phonon and isotope scattering, and wave-like tunnelling between branches, on forces from r²SCAN", "program": "The DFT code, phono3py 4.13 and FourPhonon 1.3, with our own scripts for the force constants", "known_error": "In our test of r²SCAN near 300 K on 44 crystals that are bonded in three dimensions, it lay typically 13% above single crystals' measured values and 50% above polycrystals', and one in ten was off by a factor of 2."}, "notes": ["The conductivity is a mean over directions, for the perfect lattice as it is at 0 K, whether or not that survives to this temperature.", "The force constants were fitted to the forces in 48 randomly displaced supercells, with Born charges found by perturbation theory with r²SCAN.", "The strongest bonds set the cubic forces' share, which says little of a loosely held atom.", "The carriers' medians are weighted by the heat that each mode carries, and that of the free path needn't be the product of the other two. These medians follow whichever modes still carry the heat, so more scattering can raise them.", "Branches are counted from the lowest at each wavevector.", "The phonons' mesh has 147 wavevectors, and a listed mode's share of the heat is that of all its equivalent wavevectors together. The modes nearest Γ also stand for the longer waves that the mesh misses, so their shares, and those of the lowest frequencies, depend on the mesh.", "Tunnelling between branches is in the conductivity, and is left out of the shares of the heat and of the medians.", "An element's sites are numbered in the order in which the structure lists them.", "Wavevectors q are in the reciprocal axes of the conventional cell.", "The remaining notes are on the crystal's structure and ground state.", "The gap in r²SCAN is typically 20 to 30% too narrow, by our tests."], "caution": "The crystal's structure or ground state is in some doubt; see the notes after the results.", "structure": {"cell": {"a": 5.473, "c": 10.673}, "sites": [["Li", "4b", "1/3", "2/3", 0], ["Li", "6c", 0.3125, 0, 0.1399], ["Li", "6c", 0.3969, 0, 0.7793], ["Ge", "2a", 0, 0, 0.4108], ["O", "2a", 0, 0, 0.2427], ["O", "4b", "1/3", "2/3", 0.1911], ["O", "6c", 0.3065, 0, 0.9578]], "relaxed_in": "r²SCAN", "starting_structure": "a measured one from the Crystallography Open Database"}, "values": {"conductivity_W_per_m_K": 7.5, "conductivity_by_axis_W_per_m_K": {"a": 7.6, "b": 7.6, "c": 7.2}, "isotopically_pure_conductivity_W_per_m_K": 7.7, "conductivity_in_100_nm_grains_W_per_m_K": 5.1, "conductivity_by_axis_within_one_100_nm_grain_W_per_m_K": {"a": 5.2, "b": 5.2, "c": 4.7}, "frequency_below_which_heat_is_carried_in_100_nm_grains_cm-1": {"50%": 98, "90%": 216}, "percent_of_heat_by_the_lowest_three_branches_in_100_nm_grains": 68, "lattice_thermal_diffusivity_mm2_per_s": 2.4, "isochoric_heat_capacity_MJ_per_m3_K": 3.16, "heat_carriers": {"median_free_path_nm": 36, "median_speed_km_per_s": 4.4, "median_lifetime_ps": 7.9, "percent_of_heat_capacity_that_carries_half_the_heat": 0.57}, "frequency_below_which_heat_is_carried_cm-1": {"50%": 77, "90%": 140}, "percent_of_heat_by_frequency_cm-1": {"0 to 50": 27, "50 to 100": 38, "100 to 150": 26, "150 to 200": 2, "200 to 250": 1, "250 to 300": 1, "over 300": 4}, "percent_of_heat_by_branch": {"1": 26, "2": 35, "3": 15, "4": 5, "5": 10, "6": 1, "7 to 90": 8}, "modes_that_carry_the_most_heat": [{"branch": 2, "at": "q = (1/7, 0, 0)", "equivalent_wavevectors": 6, "frequency_cm-1": 49, "speed_km_per_s": 4.8, "lifetime_ps": 32, "percent_of_heat": 11.6}, {"branch": 3, "at": "q = (1/7, 0, 0)", "equivalent_wavevectors": 6, "frequency_cm-1": 74, "speed_km_per_s": 7.0, "lifetime_ps": 9.9, "percent_of_heat": 7.4}, {"branch": 2, "at": "q = (1/7, 0, 1/3)", "equivalent_wavevectors": 12, "frequency_cm-1": 66, "speed_km_per_s": 4.4, "lifetime_ps": 13, "percent_of_heat": 7.3}, {"branch": 5, "at": "q = (1/7, 0, 1/3)", "equivalent_wavevectors": 12, "frequency_cm-1": 107, "speed_km_per_s": 6.4, "lifetime_ps": 5.7, "percent_of_heat": 6.8}, {"branch": 1, "at": "q = (1/7, 0, 0)", "equivalent_wavevectors": 6, "frequency_cm-1": 44, "speed_km_per_s": 4.4, "lifetime_ps": 22, "percent_of_heat": 6.7}, {"branch": 1, "at": "q = (0, 0, 1/3)", "equivalent_wavevectors": 2, "frequency_cm-1": 50, "speed_km_per_s": 4.6, "lifetime_ps": 32, "percent_of_heat": 4.4}, {"branch": 2, "at": "q = (0, 0, 1/3)", "equivalent_wavevectors": 2, "frequency_cm-1": 50, "speed_km_per_s": 4.6, "lifetime_ps": 32, "percent_of_heat": 4.4}, {"branch": 1, "at": "q = (1/7, 0, 1/3)", "equivalent_wavevectors": 12, "frequency_cm-1": 62, "speed_km_per_s": 4.1, "lifetime_ps": 7.8, "percent_of_heat": 3.9}], "heat_capacity_weighted_anharmonic_linewidth_percent_of_frequency": 2.4, "cubic_forces_at_classical_thermal_displacements_percent_of_harmonic": 21, "four_phonon_percent_of_heat_carrying_phonons_scattering": 4, "tunnelling_percent_of_conductivity": 11}, "ground_state": {"method": "r²SCAN", "program": "dft", "energy_above_hull_meV_per_atom": 4, "magnetic_order": "none"}, "notes_on_the_results": {"notes": ["The conductivity would be 4% higher without four-phonon scattering, and unchanged in the relaxation-time approximation.", "Our own correction for the longest sound waves, which phono3py's mesh samples poorly, gives 21% of the conductivity.", "The grains' walls are taken to scatter every phonon. The conductivity in grains includes 0.80 W/(m K) of tunnelling, which was calculated again with the walls' scattering added to the modes' widths. The values by axis within one grain include tunnelling.", "Tunnelling isn't calculated again for the mean values without four-phonon scattering and with one isotope of each element, but is held at 0.80 W/(m K).", "By the fitted force constants, the lowest optical mode at Γ is 119 cm⁻¹, moving the atoms mostly perpendicular to c, with 53% of its kinetic energy on Ge and 38% on O (37% on O3); and the lowest mode of the waves that double the cell, at A, is 73 cm⁻¹, moving the atoms mostly perpendicular to c, with 42% of its kinetic energy on O (24% on O3 and 12% on O2), 36% on Ge and 22% on Li. A mode can be low because its atoms are heavy, so these shares needn't show which atom is held most loosely.", "A separate calculation of its harmonic spectrum, by frozen waves, found no imaginary mode at its own wavevectors.", "The remaining notes are on the crystal's structure and ground state.", "Learned potentials relaxed some other structures of this formula and put them higher, and DFT didn't calculate them, so one may still be lower."]}, "run_times": {"this_property": ["Drawing of randomly displaced supercells: 2 s on 4 vCPUs (Intel Xeon).", "r²SCAN single point, 46 runs: from 8 s (90 atoms, 3 k-points) to 2.3 min (150 atoms, 2×2×2 k-mesh) on 4 vCPUs, summing to 24 min.", "r²SCAN single point, 5 runs: from 5 s (120 atoms, 4 k-points) to 17 s (120 atoms, 2×2×2 k-mesh) on 16 vCPUs, summing to 45 s.", "r²SCAN single point (150 atoms, 6 k-points): 3 s on one H100 GPU.", "r²SCAN DFPT permittivity and Born charges with their ground state (30 atoms, 75 k-points, further k-points of its own for the field's response): 4 s on one H100 GPU.", "phono3py and FourPhonon, phonon Boltzmann transport with three-phonon scattering and randomly sampled four-phonon processes, after a fit of force constants to given forces (30 atoms, 147 three-phonon q-points): 6.7 min on 16 vCPUs (AMD EPYC).", "Together these used 3.6 vCPU-hours and 7 s of an H100."]}}